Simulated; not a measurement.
{"formula": "TlTi2F7", "space_group": "Cmmm", "property": "Bader charges", "method": {"name": "r²SCAN+U (U = 1.4 eV on Ti), with Bader's analysis of the density", "program": "our DFT code", "known_error": "In our tests on over 100 crystals, our DFT code's and VASP's mean charges of an element differed by 0.01 e in the median, and by about 0.3 e at most, in perchlorates, where our DFT code's match a calculation with all the electrons."}, "notes": ["A Bader charge is not an oxidation state: in a salt it's usually smaller, and in an alloy it also counts how the atoms share the space.", "Our own script averages the atoms' charges, and gives any maximum of the density on a bond between two like atoms of a non-metal or metalloid to those atoms.", "The values leave out spin–orbit coupling.", "The remaining notes are on the crystal's structure and ground state.", "In our tests on five chlorides and bromides, the gap in r²SCAN with a U was up to 1.5 eV too narrow. We have tested no fluoride, whose gap may be several eV too narrow.", "r²SCAN+U can choose the wrong magnetic order, or give one to a crystal that really has none.", "A U can give moments to a compound with one d electron that really has none, as it does the metal SrVO₃, and VO₂, whose ions really pair."], "values": {"mean_charges_e": {"Tl": 0.92, "Ti": 2.23, "F": -0.77}, "mean_basin_volumes_Å3": {"Tl": 27.8, "Ti": 7.9, "F": 13.5}}, "structure": {"cell": {"a": 6.331, "b": 10.829, "c": 4.022}, "sites": [["Tl", "2a", 0, 0, 0], ["Ti", "4j", 0, 0.3115, 0.5], ["F", "2c", 0.5, 0, 0.5], ["F", "4i", 0, 0.3052, 0], ["F", "8q", 0.1931, 0.1491, 0.5]], "relaxed_in": "r²SCAN+U (U = 1.4 eV on Ti)", "starting_structure": "a calculated one from the Alexandria database"}, "ground_state": {"method": "r²SCAN+U", "program": "our DFT code", "energy_above_hull_meV_per_atom": 16, "magnetic_order": "antiferromagnetic"}, "run_times": {"this_property": ["Our DFT code, r²SCAN+U single point with Bader charges (20 atoms, 144 k-points, spin-polarised): 16 s on 16 vCPUs (Intel Xeon)."]}}